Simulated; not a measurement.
{"material": "amorphous Si₀.₉Zr₀.₁O₂ on GaAs", "family": "amorphous insulators on silicon, germanium and other cubic channels", "design": {"channel": "GaAs", "host": "Si", "guest": "Zr", "share": 0.1, "nitrogen": 0}, "what": "one periodic stack of amorphous Si₀.₉Zr₀.₁O₂ and GaAs(001), with two interfaces", "formula": "Ga48Zr5As40O108Si43", "method": "A stack is periodic, with two abrupt interfaces on GaAs(001), and has no native oxide, interlayer, hydrogen or fixed charge. Both of the channel's faces end in Ga. The insulator has just enough extra anions to take the electrons of the faces' cut bonds. The insulator was melted and quenched between the faces by the learned potential PET-MAD, with every mass set to 25 u, under restraints that keep the channel whole, its back bonds free of anions, the anions apart and the film unpolarised. Then r²SCAN relaxed it for up to about eight steps at one k-point, with the channel's inner planes held, and lined up the two sides by the potentials at their atoms. The insulator's edges are medians over 6 cells of the glass alone, which PET-MAD quenched and r²SCAN relaxed. They are from PBE0 with 1/ε∞ of exact exchange, in one snapshot of PET-MAD's zero-point and 300 K vibrations. The channel's edges are HSE06's at r²SCAN's lattice, with the valence edge raised as spin–orbit coupling raises r²SCAN's. The code is our DFT code, but for the channel's lattice and spin–orbit shift and the glass's ε∞, which are VASP's.", "check_against_measurements": {"summary": "This method failed its check, against internal photoemission from one group on 12 channels and photoemission from seven groups on silicon. Between channels, a change in the insulator's conduction edge over the channel's valence edge was 0.68 eV off (root mean square), where 0.5 was allowed and predicting no change gives 0.70. A change of insulator was 0.69 eV off for electrons, against 0.64, and 0.87 for holes, against 0.92. Without silica, both were about twice as far off as predicting no change. Against internal photoemission, the conduction edges of insulators other than silica lay 0.5 eV too low on silicon, on average, and 0.5 eV too high on germanium. Barriers for holes were 0.7 eV too high on average, and Al₂O₃'s and HfO₂'s on silicon 0.9 to 2.3 eV too high. Nine of the alloy channels weren't compared, SiGe among them. The channel's gap, which the barrier for electrons subtracts, is unchecked, as are the density, the permittivity and the bonds.", "properties": {}}, "caveats": ["The potential feels no long-range field, and it sets where the ions near the interface end up, and so the interface's dipole. Melting eight pairs again in r²SCAN moved their mean barriers by up to 0.7 eV, and the standard errors leave that out.", "A stack has a gap if r²SCAN gives it over 0.3 eV at its one k-point. The others are averaged in, and the mean is unsound if they are the majority.", "By our own rule, a cell is partly crystallised if its cations' strongest Bragg peak is over half a perfect crystal's. Glassy ones have 0.15 to 0.4 of it, and some lie between.", "The hybrid's gaps of these glasses can miss those of real films by about 2 eV either way. Silica's is 9.9 eV against a measured 8.9 (Afanas'ev and Stesmans, 2000)."], "this_stack": {"electron_barrier_ev": 3.529, "hole_barrier_ev": 4.629, "r2scan_gap_at_one_k_point_ev": 1.798}, "mean_of_all_stacks": {"electron_barrier_ev": 3.791, "hole_barrier_ev": 4.368, "percent_with_a_gap": 90.0}, "partly_crystallised": false, "strongest_bragg_peak_of_the_cations": 0.188, "mean_atom_of_the_channel_faces": {"bonds_to_insulator_anions": 1.938, "bonds_to_insulator_cations": 0.125, "bonds_along_the_face": 0.0, "share_with_under_four_bonds": 0.062}, "largest_force_left_ev_angstrom": 0.05, "quench_ps": 13.8, "structure_from_learned_potential": {"lattice_angstrom": [[11.336, 0.0, 0.0], [0.0, 11.336, 0.0], [0.0, 0.0, 34.009]], "sites_fractional": [["Ga", 0.9692, 0.9748, 0.4161], ["Ga", 0.2672, 0.2574, 0.432], ["Ga", 0.0438, 0.5428, 0.421], ["Ga", 0.2582, 0.765, 0.4158], ["Ga", 0.4577, 0.9586, 0.4054], ["Ga", 0.744, 0.2655, 0.4183], ["Ga", 0.5469, 0.5298, 0.4124], ["Ga", 0.7533, 0.7366, 0.4062], ["As", 0.1425, 0.3807, 0.3838], ["As", 0.3681, 0.1328, 0.3788], ["As", 0.1225, 0.8805, 0.375], ["As", 0.3781, 0.6239, 0.3778], ["As", 0.6315, 0.379, 0.3708], ["As", 0.8683, 0.1287, 0.3789], ["As", 0.6264, 0.876, 0.3723], ["As", 0.8947, 0.6192, 0.3719], ["Ga", 0.0045, 0.2549, 0.338], ["Ga", 0.2488, 0.0055, 0.3341], ["Ga", 0.0049, 0.754, 0.3321], ["Ga", 0.254, 0.4985, 0.3354], ["Ga", 0.4991, 0.2498, 0.3341], ["Ga", 0.7517, 0.0061, 0.3332], ["Ga", 0.498, 0.7476, 0.3331], ["Ga", 0.758, 0.5025, 0.3318], ["As", 0.125, 0.125, 0.2917], ["As", 0.375, 0.375, 0.2917], ["As", 0.125, 0.625, 0.2917], ["As", 0.375, 0.875, 0.2917], ["As", 0.625, 0.125, 0.2917], ["As", 0.875, 0.375, 0.2917], ["As", 0.625, 0.625, 0.2917], ["As", 0.875, 0.875, 0.2917], ["Ga", 0.0, 0.0, 0.25], ["Ga", 0.25, 0.25, 0.25], ["Ga", 0.0, 0.5, 0.25], ["Ga", 0.25, 0.75, 0.25], ["Ga", 0.5, 0.0, 0.25], ["Ga", 0.75, 0.25, 0.25], ["Ga", 0.5, 0.5, 0.25], ["Ga", 0.75, 0.75, 0.25], ["As", 0.125, 0.375, 0.2083], ["As", 0.375, 0.125, 0.2083], ["As", 0.125, 0.875, 0.2083], ["As", 0.375, 0.625, 0.2083], ["As", 0.625, 0.375, 0.2083], ["As", 0.875, 0.125, 0.2083], ["As", 0.625, 0.875, 0.2083], ["As", 0.875, 0.625, 0.2083], ["Ga", 0.0, 0.25, 0.1667], ["Ga", 0.25, 0.0, 0.1667], ["Ga", 0.0, 0.75, 0.1667], ["Ga", 0.25, 0.5, 0.1667], ["Ga", 0.5, 0.25, 0.1667], ["Ga", 0.75, 0.0, 0.1667], ["Ga", 0.5, 0.75, 0.1667], ["Ga", 0.75, 0.5, 0.1667], ["As", 0.125, 0.125, 0.125], ["As", 0.375, 0.375, 0.125], ["As", 0.125, 0.625, 0.125], ["As", 0.375, 0.875, 0.125], ["As", 0.625, 0.125, 0.125], ["As", 0.875, 0.375, 0.125], ["As", 0.625, 0.625, 0.125], ["As", 0.875, 0.875, 0.125], ["Ga", 0.0016, 0.9989, 0.0856], ["Ga", 0.2461, 0.2535, 0.0833], ["Ga", 0.0016, 0.5017, 0.0805], ["Ga", 0.2563, 0.7462, 0.083], ["Ga", 0.4982, 0.0, 0.0862], ["Ga", 0.7372, 0.2631, 0.0858], ["Ga", 0.4987, 0.5058, 0.0808], ["Ga", 0.7505, 0.7466, 0.0821], ["As", 0.1347, 0.3798, 0.0382], ["As", 0.3699, 0.1177, 0.0443], ["As", 0.1287, 0.876, 0.0448], ["As", 0.3828, 0.6342, 0.0369], ["As", 0.6293, 0.3863, 0.0376], ["As", 0.8681, 0.133, 0.0525], ["As", 0.6269, 0.8857, 0.0455], ["As", 0.8802, 0.6332, 0.0368], ["Ga", 0.9871, 0.2489, 0.0099], ["Ga", 0.2661, 0.9775, 0.001], ["Ga", 0.0287, 0.7536, 0.9967], ["Ga", 0.229, 0.5406, 0.9945], ["Ga", 0.5088, 0.2316, 0.0077], ["Ga", 0.7469, 0.0257, 0.0077], ["Ga", 0.5052, 0.7865, 0.9974], ["Ga", 0.7884, 0.485, 0.9933], ["Si", 0.8028, 0.5333, 0.6461], ["O", 0.4188, 0.8864, 0.5208], ["O", 0.6097, 0.999, 0.6205], ["O", 0.6068, 0.5155, 0.5417], ["O", 0.4943, 0.3149, 0.8597], ["Si", 0.0392, 0.0084, 0.9546], ["O", 0.9453, 0.8141, 0.8603], ["O", 0.8626, 0.8353, 0.4306], ["Si", 0.569, 0.9682, 0.7239], ["Si", 0.7908, 0.5865, 0.7328], ["O", 0.9709, 0.9796, 0.4696], ["Si", 0.9441, 0.1379, 0.8804], ["O", 0.7212, 0.597, 0.6132], ["Si", 0.8065, 0.7788, 0.862], ["Zr", 0.0222, 0.7818, 0.7521], ["O", 0.0308, 0.8152, 0.6559], ["O", 0.1651, 0.2051, 0.4684], ["O", 0.3943, 0.3097, 0.4605], ["Si", 0.5884, 0.1558, 0.9421], ["O", 0.064, 0.6867, 0.798], ["O", 0.9765, 0.7589, 0.4957], ["O", 0.7792, 0.0902, 0.7759], ["O", 0.218, 0.5022, 0.8057], ["O", 0.0163, 0.1566, 0.5259], ["O", 0.5666, 0.2808, 0.5186], ["Si", 0.7248, 0.7398, 0.607], ["Si", 0.1641, 0.0379, 0.731], ["O", 0.6617, 0.7922, 0.6465], ["O", 0.5615, 0.461, 0.4677], ["Si", 0.8839, 0.3799, 0.7782], ["O", 0.0581, 0.2021, 0.8612], ["O", 0.7758, 0.5373, 0.4925], ["O", 0.2546, 0.1489, 0.8995], ["O", 0.6112, 0.2107, 0.5837], ["O", 0.2791, 0.2948, 0.6203], ["O", 0.2138, 0.7729, 0.9159], ["O", 0.5062, 0.4685, 0.9187], ["O", 0.0749, 0.6813, 0.5936], ["Si", 0.3924, 0.1668, 0.7501], ["O", 0.9094, 0.0808, 0.7125], ["Si", 0.5532, 0.8834, 0.6422], ["O", 0.9841, 0.4596, 0.7993], ["O", 0.2826, 0.0754, 0.7548], ["O", 0.911, 0.4547, 0.9039], ["O", 0.2009, 0.9596, 0.8602], ["O", 0.7461, 0.795, 0.8187], ["O", 0.8342, 0.8784, 0.7526], ["Si", 0.7157, 0.8055, 0.7725], ["Si", 0.3907, 0.5527, 0.9189], ["Si", 0.8646, 0.2679, 0.6321], ["O", 0.9383, 0.2982, 0.7437], ["O", 0.0095, 0.8645, 0.9539], ["O", 0.9604, 0.2599, 0.6671], ["Si", 0.2335, 0.4906, 0.8538], ["O", 0.7666, 0.8737, 0.4999], ["Si", 0.912, 0.239, 0.5423], ["O", 0.6099, 0.0321, 0.9205], ["Si", 0.0821, 0.554, 0.8129], ["Si", 0.1607, 0.8321, 0.6767], ["O", 0.848, 0.0957, 0.849], ["O", 0.6918, 0.4462, 0.8758], ["Si", 0.3137, 0.0325, 0.8785], ["O", 0.2033, 0.2647, 0.5452], ["O", 0.1461, 0.6739, 0.4462], ["O", 0.9243, 0.2456, 0.59], ["O", 0.8836, 0.2249, 0.9119], ["Si", 0.6816, 0.9108, 0.9332], ["O", 0.3599, 0.8559, 0.977], ["O", 0.7362, 0.8596, 0.8928], ["O", 0.7836, 0.1818, 0.5321], ["O", 0.1721, 0.4697, 0.5828], ["O", 0.5842, 0.6938, 0.4956], ["Si", 0.3438, 0.8137, 0.9295], ["O", 0.1138, 0.168, 0.7183], ["O", 0.4585, 0.1947, 0.9573], ["Si", 0.7661, 0.1629, 0.8161], ["O", 0.1995, 0.8311, 0.4995], ["Si", 0.1643, 0.254, 0.8894], ["O", 0.802, 0.6437, 0.8765], ["O", 0.698, 0.6791, 0.7524], ["O", 0.3014, 0.495, 0.9497], ["O", 0.2337, 0.0482, 0.5207], ["O", 0.9155, 0.653, 0.7324], ["O", 0.0776, 0.9546, 0.7567], ["O", 0.3034, 0.6644, 0.5834], ["Si", 0.176, 0.6074, 0.5708], ["O", 0.9943, 0.5094, 0.4694], ["O", 0.7429, 0.5432, 0.9463], ["O", 0.1895, 0.9674, 0.6896], ["O", 0.0911, 0.3116, 0.9271], ["O", 0.613, 0.2263, 0.4477], ["O", 0.5965, 0.8173, 0.9545], ["O", 0.3809, 0.3986, 0.5599], ["Zr", 0.5971, 0.855, 0.5212], ["Si", 0.318, 0.7942, 0.6038], ["Si", 0.8781, 0.44, 0.4835], ["O", 0.4166, 0.0873, 0.8509], ["Zr", 0.5418, 0.3991, 0.5761], ["O", 0.7871, 0.952, 0.9626], ["O", 0.1526, 0.7528, 0.7161], ["O", 0.6388, 0.2675, 0.9179], ["Si", 0.6288, 0.1372, 0.6265], ["O", 0.8046, 0.3972, 0.6326], ["O", 0.105, 0.6273, 0.9793], ["O", 0.3411, 0.5584, 0.8739], ["O", 0.6605, 0.6277, 0.4283], ["O", 0.8395, 0.3477, 0.4501], ["Si", 0.9769, 0.7187, 0.6253], ["O", 0.0006, 0.0261, 0.9066], ["O", 0.5057, 0.418, 0.6334], ["O", 0.15, 0.6201, 0.5242], ["O", 0.1035, 0.5545, 0.8613], ["O", 0.819, 0.2945, 0.81], ["Si", 0.5794, 0.3742, 0.8926], ["O", 0.4214, 0.6917, 0.929], ["O", 0.9063, 0.3596, 0.9754], ["O", 0.4519, 0.8317, 0.6139], ["O", 0.653, 0.7861, 0.5701], ["O", 0.7881, 0.4689, 0.7601], ["O", 0.4284, 0.2296, 0.7914], ["Si", 0.282, 0.9149, 0.5276], ["O", 0.9106, 0.371, 0.5244], ["Si", 0.8902, 0.863, 0.4785], ["O", 0.2577, 0.7868, 0.6466], ["O", 0.5998, 0.8826, 0.7616], ["O", 0.6979, 0.0086, 0.7079], ["O", 0.5985, 0.0401, 0.5269], ["Si", 0.9799, 0.2056, 0.7105], ["O", 0.8625, 0.7792, 0.6051], ["Si", 0.1559, 0.1664, 0.514], ["O", 0.1815, 0.0092, 0.9566], ["Si", 0.9494, 0.3417, 0.9289], ["O", 0.3683, 0.8668, 0.435], ["Si", 0.6365, 0.5635, 0.4973], ["Si", 0.8091, 0.0172, 0.737], ["O", 0.7598, 0.1726, 0.6404], ["O", 0.5035, 0.9092, 0.6865], ["O", 0.9883, 0.113, 0.9796], ["Si", 0.2545, 0.3538, 0.5771], ["O", 0.9314, 0.5971, 0.6462], ["O", 0.2554, 0.8879, 0.5746], ["Zr", 0.4053, 0.3019, 0.6603], ["Zr", 0.0871, 0.8604, 0.8894], ["Si", 0.5299, 0.3143, 0.4722], ["O", 0.6519, 0.148, 0.9867], ["O", 0.7476, 0.5458, 0.6896], ["Si", 0.7849, 0.5245, 0.9012], ["O", 0.3722, 0.2665, 0.7168], ["O", 0.2365, 0.3549, 0.8674], ["O", 0.6294, 0.1592, 0.8283], ["O", 0.3806, 0.9322, 0.9054], ["Si", 0.4912, 0.1969, 0.8325], ["Si", 0.6438, 0.1659, 0.5367], ["O", 0.5033, 0.0824, 0.7398], ["O", 0.5232, 0.179, 0.6544], ["Si", 0.1138, 0.7195, 0.4924]]}, "structure_after_r2scan": {"lattice_angstrom": [[11.336, 0.0, 0.0], [0.0, 11.336, 0.0], [0.0, 0.0, 34.009]], "sites_fractional": [["Ga", 0.9689, 0.9726, 0.4157], ["Ga", 0.2656, 0.2517, 0.4305], ["Ga", 0.0433, 0.5398, 0.4202], ["Ga", 0.258, 0.7631, 0.415], ["Ga", 0.459, 0.9596, 0.4051], ["Ga", 0.743, 0.2615, 0.4169], ["Ga", 0.5457, 0.5279, 0.4115], ["Ga", 0.7535, 0.7343, 0.4047], ["As", 0.142, 0.3786, 0.3835], ["As", 0.3673, 0.1306, 0.3776], ["As", 0.1218, 0.8793, 0.3749], ["As", 0.3776, 0.622, 0.3775], ["As", 0.6305, 0.3775, 0.3702], ["As", 0.8688, 0.1261, 0.3785], ["As", 0.6267, 0.8764, 0.3722], ["As", 0.8956, 0.6158, 0.3713], ["Ga", 0.0043, 0.2543, 0.3379], ["Ga", 0.248, 0.0033, 0.3336], ["Ga", 0.0043, 0.7531, 0.3319], ["Ga", 0.2527, 0.4974, 0.3351], ["Ga", 0.4983, 0.2488, 0.3337], ["Ga", 0.7518, 0.0054, 0.3328], ["Ga", 0.4977, 0.7474, 0.3332], ["Ga", 0.757, 0.5019, 0.3315], ["As", 0.125, 0.125, 0.2917], ["As", 0.375, 0.375, 0.2917], ["As", 0.125, 0.625, 0.2917], ["As", 0.375, 0.875, 0.2917], ["As", 0.625, 0.125, 0.2917], ["As", 0.875, 0.375, 0.2917], ["As", 0.625, 0.625, 0.2917], ["As", 0.875, 0.875, 0.2917], ["Ga", 0.0, 0.0, 0.25], ["Ga", 0.25, 0.25, 0.25], ["Ga", 0.0, 0.5, 0.25], ["Ga", 0.25, 0.75, 0.25], ["Ga", 0.5, 0.0, 0.25], ["Ga", 0.75, 0.25, 0.25], ["Ga", 0.5, 0.5, 0.25], ["Ga", 0.75, 0.75, 0.25], ["As", 0.125, 0.375, 0.2083], ["As", 0.375, 0.125, 0.2083], ["As", 0.125, 0.875, 0.2083], ["As", 0.375, 0.625, 0.2083], ["As", 0.625, 0.375, 0.2083], ["As", 0.875, 0.125, 0.2083], ["As", 0.625, 0.875, 0.2083], ["As", 0.875, 0.625, 0.2083], ["Ga", 0.0, 0.25, 0.1667], ["Ga", 0.25, 0.0, 0.1667], ["Ga", 0.0, 0.75, 0.1667], ["Ga", 0.25, 0.5, 0.1667], ["Ga", 0.5, 0.25, 0.1667], ["Ga", 0.75, 0.0, 0.1667], ["Ga", 0.5, 0.75, 0.1667], ["Ga", 0.75, 0.5, 0.1667], ["As", 0.125, 0.125, 0.125], ["As", 0.375, 0.375, 0.125], ["As", 0.125, 0.625, 0.125], ["As", 0.375, 0.875, 0.125], ["As", 0.625, 0.125, 0.125], ["As", 0.875, 0.375, 0.125], ["As", 0.625, 0.625, 0.125], ["As", 0.875, 0.875, 0.125], ["Ga", 0.0006, 0.9997, 0.0855], ["Ga", 0.2461, 0.2526, 0.083], ["Ga", 0.0004, 0.5015, 0.0804], ["Ga", 0.2562, 0.7459, 0.0825], ["Ga", 0.4978, 0.9999, 0.0855], ["Ga", 0.7373, 0.2618, 0.0854], ["Ga", 0.4985, 0.5054, 0.0806], ["Ga", 0.75, 0.7466, 0.082], ["As", 0.1315, 0.3772, 0.0377], ["As", 0.3655, 0.1138, 0.0431], ["As", 0.1251, 0.8745, 0.0442], ["As", 0.3804, 0.6305, 0.0359], ["As", 0.6272, 0.3832, 0.0369], ["As", 0.8643, 0.1284, 0.0513], ["As", 0.6242, 0.8824, 0.0443], ["As", 0.8763, 0.6297, 0.0361], ["Ga", 0.9836, 0.2456, 0.0092], ["Ga", 0.2613, 0.9727, 0.9994], ["Ga", 0.0245, 0.7486, 0.9968], ["Ga", 0.2246, 0.5343, 0.994], ["Ga", 0.5044, 0.2292, 0.0072], ["Ga", 0.7424, 0.0224, 0.0061], ["Ga", 0.5012, 0.782, 0.9961], ["Ga", 0.7837, 0.4795, 0.9926], ["Si", 0.7985, 0.5216, 0.6444], ["O", 0.417, 0.8783, 0.5201], ["O", 0.6024, 0.9878, 0.6184], ["O", 0.6051, 0.5054, 0.5418], ["O", 0.491, 0.3077, 0.8577], ["Si", 0.034, 0.0031, 0.9539], ["O", 0.9385, 0.8092, 0.8588], ["O", 0.8654, 0.8316, 0.4288], ["Si", 0.5621, 0.9568, 0.7223], ["Si", 0.7855, 0.5757, 0.7311], ["O", 0.9687, 0.975, 0.4693], ["Si", 0.9375, 0.132, 0.8797], ["O", 0.7176, 0.5868, 0.6116], ["Si", 0.7998, 0.7737, 0.861], ["Zr", 0.016, 0.7697, 0.7508], ["O", 0.0269, 0.802, 0.6545], ["O", 0.1637, 0.194, 0.4663], ["O", 0.3924, 0.3043, 0.459], ["Si", 0.5825, 0.1526, 0.9416], ["O", 0.0549, 0.6737, 0.7966], ["O", 0.9756, 0.7528, 0.4944], ["O", 0.7742, 0.0771, 0.775], ["O", 0.213, 0.4936, 0.8041], ["O", 0.0133, 0.1485, 0.5239], ["O", 0.564, 0.2722, 0.5167], ["Si", 0.7222, 0.7296, 0.6053], ["Si", 0.1575, 0.026, 0.7298], ["O", 0.6596, 0.7827, 0.6448], ["O", 0.5611, 0.4543, 0.467], ["Si", 0.8781, 0.3676, 0.7762], ["O", 0.0519, 0.1944, 0.8601], ["O", 0.7732, 0.5294, 0.4921], ["O", 0.2486, 0.1424, 0.8991], ["O", 0.6064, 0.1981, 0.5815], ["O", 0.2763, 0.2832, 0.618], ["O", 0.2072, 0.7659, 0.9149], ["O", 0.4988, 0.4624, 0.9167], ["O", 0.0716, 0.6692, 0.5921], ["Si", 0.3853, 0.1551, 0.749], ["O", 0.9026, 0.0676, 0.7107], ["Si", 0.549, 0.8715, 0.6405], ["O", 0.9807, 0.445, 0.7967], ["O", 0.2755, 0.0638, 0.7537], ["O", 0.904, 0.4502, 0.9028], ["O", 0.1935, 0.9535, 0.8597], ["O", 0.7399, 0.7852, 0.8172], ["O", 0.8271, 0.8663, 0.7507], ["Si", 0.7092, 0.7941, 0.7711], ["Si", 0.3831, 0.5461, 0.9177], ["Si", 0.8586, 0.2557, 0.6302], ["O", 0.9302, 0.2857, 0.7413], ["O", 0.0041, 0.8595, 0.9535], ["O", 0.9542, 0.2463, 0.6652], ["Si", 0.2276, 0.4806, 0.8522], ["O", 0.7636, 0.8629, 0.4973], ["Si", 0.9092, 0.231, 0.5404], ["O", 0.6025, 0.0293, 0.9194], ["Si", 0.0759, 0.5411, 0.8112], ["Si", 0.1561, 0.8199, 0.6755], ["O", 0.8418, 0.0882, 0.8483], ["O", 0.6854, 0.4417, 0.8744], ["Si", 0.3067, 0.0256, 0.8781], ["O", 0.2015, 0.254, 0.5429], ["O", 0.1443, 0.6687, 0.4447], ["O", 0.919, 0.2348, 0.5882], ["O", 0.8777, 0.2211, 0.9107], ["Si", 0.6752, 0.9082, 0.9315], ["O", 0.354, 0.8496, 0.9759], ["O", 0.7285, 0.8577, 0.8906], ["O", 0.7803, 0.1762, 0.5295], ["O", 0.169, 0.4581, 0.5804], ["O", 0.5797, 0.6827, 0.4951], ["Si", 0.3371, 0.8068, 0.9288], ["O", 0.1067, 0.1552, 0.7166], ["O", 0.4528, 0.1922, 0.9566], ["Si", 0.7598, 0.1519, 0.8148], ["O", 0.1998, 0.8218, 0.498], ["Si", 0.1583, 0.2467, 0.8882], ["O", 0.7942, 0.6396, 0.8762], ["O", 0.6924, 0.6678, 0.7508], ["O", 0.2946, 0.4888, 0.9486], ["O", 0.2304, 0.0381, 0.5195], ["O", 0.9098, 0.6427, 0.73], ["O", 0.0708, 0.9426, 0.7554], ["O", 0.2996, 0.6525, 0.5822], ["Si", 0.1725, 0.5962, 0.569], ["O", 0.9915, 0.5054, 0.4683], ["O", 0.7357, 0.5365, 0.9456], ["O", 0.1835, 0.9551, 0.6885], ["O", 0.0856, 0.3078, 0.9252], ["O", 0.6107, 0.2208, 0.4455], ["O", 0.5903, 0.8143, 0.9527], ["O", 0.3789, 0.3877, 0.5577], ["Zr", 0.5951, 0.8454, 0.5192], ["Si", 0.3142, 0.7821, 0.6026], ["Si", 0.8769, 0.4339, 0.4825], ["O", 0.4097, 0.0802, 0.8502], ["Zr", 0.5387, 0.3868, 0.575], ["O", 0.7817, 0.95, 0.9604], ["O", 0.1473, 0.7404, 0.7149], ["O", 0.633, 0.2632, 0.9167], ["Si", 0.622, 0.1261, 0.6245], ["O", 0.7988, 0.3854, 0.6308], ["O", 0.103, 0.6243, 0.979], ["O", 0.333, 0.5508, 0.8726], ["O", 0.6585, 0.6269, 0.4262], ["O", 0.8388, 0.3422, 0.449], ["Si", 0.9735, 0.7058, 0.6238], ["O", 0.9932, 0.0206, 0.9059], ["O", 0.5008, 0.4071, 0.6318], ["O", 0.148, 0.6113, 0.5225], ["O", 0.0954, 0.54, 0.8595], ["O", 0.812, 0.2833, 0.8079], ["Si", 0.5734, 0.3686, 0.8911], ["O", 0.4147, 0.6849, 0.9277], ["O", 0.9033, 0.3562, 0.9744], ["O", 0.4489, 0.8167, 0.6124], ["O", 0.6516, 0.7771, 0.5684], ["O", 0.7836, 0.4582, 0.7581], ["O", 0.4219, 0.2185, 0.79], ["Si", 0.2799, 0.9057, 0.5267], ["O", 0.9107, 0.3638, 0.5231], ["Si", 0.8896, 0.8567, 0.477], ["O", 0.2537, 0.7756, 0.6453], ["O", 0.593, 0.8703, 0.7597], ["O", 0.6907, 0.9991, 0.7067], ["O", 0.5976, 0.0313, 0.5235], ["Si", 0.9729, 0.1924, 0.7086], ["O", 0.8602, 0.7675, 0.6035], ["Si", 0.1529, 0.1561, 0.5119], ["O", 0.1767, 0.0015, 0.9545], ["Si", 0.944, 0.3377, 0.9278], ["O", 0.3693, 0.8647, 0.4333], ["Si", 0.634, 0.5533, 0.4977], ["Si", 0.8024, 0.0055, 0.7358], ["O", 0.7534, 0.1608, 0.6383], ["O", 0.4983, 0.8973, 0.6846], ["O", 0.987, 0.1104, 0.9783], ["Si", 0.2526, 0.3428, 0.5749], ["O", 0.9278, 0.5837, 0.6443], ["O", 0.2525, 0.8765, 0.5734], ["Zr", 0.3991, 0.2933, 0.6591], ["Zr", 0.0801, 0.8544, 0.8891], ["Si", 0.5281, 0.3082, 0.4704], ["O", 0.6466, 0.1453, 0.9859], ["O", 0.7427, 0.5345, 0.6878], ["Si", 0.7775, 0.5194, 0.9005], ["O", 0.3657, 0.254, 0.7155], ["O", 0.2322, 0.3445, 0.8652], ["O", 0.6226, 0.1482, 0.8262], ["O", 0.3743, 0.9246, 0.9043], ["Si", 0.4852, 0.1881, 0.8313], ["Si", 0.6411, 0.1572, 0.5343], ["O", 0.495, 0.0699, 0.738], ["O", 0.5163, 0.1694, 0.6521], ["Si", 0.1122, 0.7118, 0.491]]}, "definitions": "The barrier for holes is the channel's valence edge less the insulator's, and that for electrons is the insulator's conduction edge less the channel's. By our own rule, the glass's valence edge passes over one filled level for every 20 anions, which in oxides usually puts it 0.2 to 0.7 eV under the highest, and with nitrogen can put it further. Its conduction edge passes over up to as many empty levels that are spread over fewer than ten atoms.", "run_times": ["r²SCAN and HSE06 on the channel's crystal in our DFT code (8 atoms): 46 s on 16 vCPUs (Intel Xeon).", "melt, quench and vibrations of the glass with PET-MAD, 6 runs (114 atoms): 2,374 to 2,482 s each on 4 vCPUs (AMD EPYC).", "r²SCAN relaxation of the glass in our DFT code, 6 runs (114 atoms): 124 to 277 s each on 16 vCPUs (AMD EPYC, Intel Xeon).", "levels of the glass in our DFT code, once with HSE06 and twice with dielectric-dependent PBE0, 6 runs (114 atoms): 188 to 464 s each on 16 vCPUs (AMD EPYC, Intel Xeon).", "melt and quench of the insulator on the channel with PET-MAD, 10 runs (244 atoms): 585 to 1,295 s each on 16 vCPUs (AMD EPYC, Intel Xeon).", "r²SCAN relaxation of the stack in our DFT code, 10 runs (244 atoms): 261 to 763 s each on 16 vCPUs (AMD EPYC, Intel Xeon)."]}